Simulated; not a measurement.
{"formula": "Cu2MgSnS4", "space_group": "I-42m", "property": "Pockels effect", "method": {"name": "r²SCAN perturbation theory for χ⁽²⁾, the Raman tensors, the Born charges and the vibrations at Γ, in a clamped cell at 0 K and at low optical frequency", "program": "The DFT code, with our own scripts for combining those by Veithen, Gonze and Ghosez's formula", "known_error": "The error of these figures isn't known, since our tests against measurement counted no such run."}, "notes": ["Copper's filled 3d levels lie too high in r²SCAN, which often makes the gap far too narrow, so the electrons' response may be several times too large.", "The values leave out spin–orbit coupling.", "The remaining notes are on the crystal's structure and ground state.", "r²SCAN puts Cu's and Ag's filled d levels too high, so such a compound's gap is typically 0.6 to 1.1 eV too narrow, and can close."], "caution": "Some of these results are doubtful; see the notes after them.", "structure": {"cell": {"a": 5.523, "c": 10.813}, "sites": [["Cu", "4d", 0, 0.5, 0.25], ["Mg", "2a", 0, 0, 0], ["Sn", "2b", 0, 0, 0.5], ["S", "8i", 0.2484, 0.2484, 0.3641]], "relaxed_in": "r²SCAN", "starting_structure": "a calculated one, made by putting other elements into a structure from the Materials Project or the Crystallography Open Database and relaxing it with the learned potential PET-OMat"}, "values": {"largest_r_pm_per_V": null, "largest_n3r_pm_per_V": null, "largest_n3r_over_the_permittivity_along_the_field_pm_per_V": null}, "ground_state": {"method": "r²SCAN", "program": "dft", "energy_above_hull_meV_per_atom": 19, "magnetic_order": "none"}, "notes_on_the_results": {"notes": ["This run failed a check, so its figures are only in these notes, as calculated, and aren't given as values. In r²SCAN the least direct gap is only 0.62 eV, under our limit of 0.7 eV, below which a response of third order depends strongly on the gap, and may not be converged.", "The electrons' response keeps r²SCAN's own gap, which is about 0.6 eV on its k-mesh, though a mesh can miss the band edges. The cell is clamped, as above its acoustic resonances, so the part that a piezoelectric strain adds is left out.", "r in pm/V, with its electrons' and its ions' parts in brackets, and x, y and z along a, b and c: r₄₁ = +4.23 (+2.40, +1.83), r₆₃ = +2.40 (+2.73, −0.33), and symmetry gives the rest.", "The largest coefficient for any polarisation of the light and direction of the field is 4.41 pm/V, for light polarised at θ = 48° from z and φ = 45° from x, and a field at θ = 73° from z and φ = 45° from x. The clamped permittivity along that field is 9.95.", "Of that coefficient, taken as positive, the electrons give +2.72 pm/V and the ions +1.69. The ions' largest parts come from the vibrations at 235 cm⁻¹ (+2.00 pm/V, with its kinetic energy 75% on S and 22% on Cu), 337 cm⁻¹ (−1.17 pm/V, with 73% on S, 16% on Mg and 11% on Sn) and 185 cm⁻¹ (+0.69 pm/V, with 33% on S, 24% on Mg, 24% on Cu and 18% on Sn).", "The electrons' refractive index n at low frequency is 2.719 for light polarised across c and 2.899 along it. A field E changes the refractive index n by −n³rE/2.", "The product n³r reaches 97.0 pm/V, for about the same light and field as r.", "The ratio of n³r to the clamped permittivity along the field reaches 9.75 pm/V, for about the same light and field as r."]}, "run_times": {"this_property": ["r²SCAN DFPT Raman tensors and χ⁽²⁾ with their ground state (8 atoms, 4×4×4 k-mesh, 14×14×14 k-mesh for the density and further k-points of its own for the field's response): 9.6 min on 16 vCPUs (AMD EPYC).", "r²SCAN DFPT Γ-point phonons, permittivity and Born charges with their ground state (8 atoms, 245 k-points, 980-point k-mesh for the density and further k-points of its own for the field's response): 80 s on 16 vCPUs (AMD EPYC).", "Together these used 2.9 vCPU-hours."]}}